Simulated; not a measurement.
{"formula": "Ag3NbTe2Se2", "space_group": "Cmm2", "property": "band gap under pressure", "method": {"name": "r²SCAN+rVV10, from cells of slightly less and more volume with the shape and atoms relaxed, at 0 K", "program": "dft", "known_error": "In our tests of r²SCAN on nine mostly stiff crystals without moments, the gap's dE/d ln V was on average 1.0 eV from the measured one and its dE/dP 7 meV per GPa, though a soft crystal's error per GPa can be many times that."}, "notes": ["The slopes leave out spin–orbit coupling, which can change them.", "The remaining notes are on the crystal's structure and ground state.", "r²SCAN+rVV10 puts Cu's and Ag's filled d levels too high, so such a compound's gap is typically 0.6 to 1.1 eV too narrow, and can close."], "caution": "Some of these results are doubtful; see the notes after them.", "structure": {"cell": {"a": 8.57, "b": 9.068, "c": 6.213}, "sites": [["Ag", "2a", 0, 0, 0], ["Ag", "4c", 0.25, 0.25, 0.4936], ["Nb", "2a", 0, 0, 0.499], ["Te", "4d", 0.2607, 0, 0.2481], ["Se", "4e", 0, 0.2218, 0.7291]], "relaxed_in": "r²SCAN+rVV10", "starting_structure": "a calculated one, made by putting other elements into a structure from the Materials Project or the Crystallography Open Database and relaxing it with the learned potential PET-OMat"}, "values": {"gap_slope_with_pressure_meV_per_GPa": -29.9, "gap_slope_with_log_volume_eV": 0.74, "least_direct_gap_slope_with_log_volume_eV": 0.09, "hydrostatic_bulk_modulus_GPa": 24.6}, "ground_state": {"method": "r²SCAN+rVV10", "program": "dft", "energy_above_hull_meV_per_atom": 75, "band_gap_eV": 1.19, "band_gap_with_spin_orbit_eV": 1.13, "magnetic_order": "none"}, "notes_on_the_results": {"notes": ["With 2% less and more volume (steps of 0.02 in ln V), and the shape and atoms relaxed, the pressure changes by +0.51 and −0.48 GPa, which is a bulk modulus of 24.6 GPa. Each 1% of volume changes a by 0.31%, b by 0.34% and c by 0.35%.", "The r²SCAN+rVV10 gap changes by −16 meV when squeezed and by +14 meV when stretched, so dE/d ln V is 0.74 eV and dE/dP is −29.9 meV per GPa.", "The least direct gap changes by −3 meV when squeezed and by +1 meV when stretched, so its dE/d ln V is 0.09 eV and its dE/dP is −3.8 meV per GPa. The two sides differ, so that slope is rough.", "A slope of under 1 eV in the volume is within the method's error, so even its sign is unsure."]}, "run_times": {"this_property": ["r²SCAN+rVV10 relaxation in a fixed cell, 8 runs (8 atoms, 150 k-points): from 11 s (2 steps) to 29 s (5 steps) on 16 vCPUs (AMD EPYC), summing to 2.9 min.", "r²SCAN+rVV10 single point with band energies, 3 runs (8 atoms, 36 k-points, bands at 37 k-points): 19 to 21 s each on 4 vCPUs (AMD EPYC), summing to 61 s.", "Together these used 50 vCPU-minutes."]}}